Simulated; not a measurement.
{"formula": "Y2Co5Si4", "space_group": "Fmmm", "property": "plasma frequency and Fermi velocity", "method": {"name": "r²SCAN", "program": "The DFT code and BoltzTraP2 26.3.1", "known_error": "In our tests on 28 metals, its plasma frequencies missed the measured ones by 13% in the median and were mostly too high, most of all in the magnets Fe and FeSn, at 1.7 and 2.6 times the measured."}, "notes": ["BoltzTraP2 interpolated the bands from 1060 irreducible k-points. The sums over the Fermi surface are at 300 K, without spin–orbit coupling. The plasma frequency is Drude's, unscreened. All electrons are taken to have one mean free path λ, which isn't calculated. Correlations that make electrons heavier are left out.", "These are the figures of the magnetic order that is given, and can change much with that order.", "The remaining notes are on the crystal's structure and ground state.", "r²SCAN puts the magnetic metals Cr, Fe and Co too low in energy beside many of their compounds, so one that has been made can seem unstable, most of all where that element is among its competing phases."], "caution": "The crystal's structure or ground state is in some doubt; see the notes after the results.", "values": {"plasma_frequency_eV": 2.54, "rms_fermi_velocity_1e5_m_per_s": 2.57, "resistivity_times_mean_free_path_1e-16_ohm_m2": 21.2, "lowest_plasma_frequency_eV": 2.18, "highest_plasma_frequency_eV": 2.89, "resistivity_times_mean_free_path_along_best_axis_1e-16_ohm_m2": 18.0, "resistivity_times_mean_free_path_along_worst_axis_1e-16_ohm_m2": 27.2}, "structure": {"cell": {"a": 5.333, "b": 9.181, "c": 12.857}, "sites": [["Y", "8i", 0, 0, 0.3672], ["Co", "4a", 0, 0, 0], ["Co", "8e", 0.25, 0.25, 0], ["Co", "8f", 0.25, 0.25, 0.25], ["Si", "16m", 0, 0.1505, 0.1331]], "relaxed_in": "r²SCAN", "starting_structure": "a calculated one from the Alexandria database"}, "ground_state": {"method": "r²SCAN", "program": "dft", "energy_above_hull_meV_per_atom": 106, "magnetic_order": "antiferromagnetic"}, "notes_on_the_results": {"notes": ["The plasma frequency is 2.89 eV along c, 2.49 along b and 2.18 along a, with a root mean square of 2.54. On their own k-mesh, these sums have 0.53 states per eV and atom at the Fermi level.", "The resistivity times λ is 18.0 × 10⁻¹⁶ Ω m² along c, 20.3 along b and 27.2 along a, with a harmonic mean of 21.2.", "The remaining notes are on the crystal's structure and ground state.", "DFT often gives a metal weak moments that the real one lacks, so this one's may not be real.", "Against the structure on which the magnetic orders were first compared, the lowest one's relaxation strains the crystal by up to 1.4% and shifts atoms by up to 0.05 Å."]}, "run_times": {"this_property": ["r²SCAN single point with band energies, 6 runs (11 atoms, 576 k-points, spin-polarised): from 24 s (bands at 152 k-points) to 90 s (bands at 370 k-points) on 16 vCPUs, summing to 3.9 min.", "BoltzTraP2, band interpolation and Boltzmann transport, 3 runs (11 atoms, 12 bands): from 6 s (152 irreducible k-points) to 10 s (1,060 irreducible k-points) on 4 vCPUs (AMD EPYC), summing to 22 s.", "Together these used 64 vCPU-minutes."]}}